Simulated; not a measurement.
{"property": "core-level binding energies and their shifts (XPS)", "surface": "bare α-Al₂O₃(0001)", "species": "WCl6 (tungsten hexachloride), after a reaction on the surface. It is split into Cl5OW (with O from the slab, bonded to the surface's Al) and Cl (bonded to the surface's Al). Within the adsorbate 1 W–Cl bond opened. Within the slab 3 Al–O bonds opened and 1 Al–O bond formed.", "structure_from": "r²SCAN+rVV10 in our DFT code relaxed it, after a search with a learned potential. That search was for the whole adsorbate and met this product on the way, so other products may lie lower, and the barrier to it wasn't calculated. In that functional it lies at -3.22 eV from the clean slab and the free adsorbate.", "series": ["Core levels of the products of the adsorption of compounds of W on bare α-Al₂O₃(0001), changing the ligands", "Core levels of the products of the adsorption of WCl6 on bare oxides, changing the oxide", "Core levels of the products of the adsorption of WCl6 on α-Al₂O₃(0001), changing how the surface is ended"], "slab": "The slab was cut from the bulk crystal, with 4 Al–O₃–Al layers, of which the lowest is held. Its back is bare and relaxed. Here its cell has 56 Al, 84 O, W and 6 Cl in all, on 1.37 nm², which makes 0.73 of the added species per nm².", "definition": "A binding energy is the energy that takes one electron out of that atom's core shell, with the other electrons relaxed and the nuclei held, as in the main line of an X-ray photoelectron spectrum (XPS). It counts from the clean face's vacuum level, with the substrate's own lines held where they are on the clean face, as spectra are aligned in practice. A measured spectrum counts from the sample's Fermi level, and so lies several eV lower, so it's the distances between the lines here, the substrate's included, that compare with one. A shift is this line less the other, so that a positive one is a higher binding energy. Its initial-state part is the change in the depth of the shell's Kohn–Sham level without a hole, and its final-state part is the rest, which is negative where the hole is better screened. Satellites, multiplets and vibrations are left out.", "method": "Plane-wave PAW DFT in VASP 6.6.1, in r²SCAN, HSE06 and PBEsol, all on that one structure, with a cutoff of 450 eV, real-space projectors, Gaussian smearing of 0.05 eV, the Γ point, and the Coulomb kernel cut off across the vacuum. The PAW files are Al_GW, O, W_sv_GW and Cl_GW. Each energy is the difference of two self-consistent total energies, with and without the hole (ΔSCF). The hole is spherical and has no spin, and the rest of the core is frozen. The runs have no spin. The electron leaves the slab. Our own classical correction turns the thin slab, with a hole in every cell, into a thick solid with one hole. It treats the hole as a charge in a layered dielectric (after Komsa and Pasquarello, Phys. Rev. Lett. 110, 095505, 2013), whose permittivity is the slab's own answer to a field in r²SCAN. With a hole the bands' fillings are held, with few or no empty bands, so VASP's warnings of too few bands and of their order are expected. The energy is minimised until a step gains under 3 meV, or for at most 16 steps (twice, if those still gain over 30), in PBEsol from the ground state's orbitals, and then in each other functional from the last one's. That aims at the state which grows out of the ground state, though where the hole pulls an empty level down, electrons can drift into it. Charges are Bader's, from critic2, and count the hole's own. They're only a rough guide to a shift, since a hole makes its atom's basin swell, and the border between two atoms of one element moves easily. So a species' gain of Bader electrons overstates what the hole draws from the slab, most of all where its atom is bonded to the surface. A bond here is a distance within about 0.4 Å of the sum of two covalent radii.", "scale": "The calculation gives only differences, so each functional is made to match one measured line of each element, which no shift depends on: W 4f7/2 at 31.4 eV from the Fermi level in tungsten (as given by the X-Ray Data Booklet), with HSE06 made to match r²SCAN on a smaller cell of it; Cl 2p3/2 at 207.39 eV in HCl gas (as given by Beach, 1985); O 1s at 539.9 eV in H2O gas (as given by Ozaki et al., 2016); Al 2p3/2 at 72.7 eV from the Fermi level in aluminium (as given by Preobrajenski et al., 2021), with HSE06 made to match r²SCAN on AlCl3 gas instead. ", "known_errors": "Our lab check was on OH, water and small molecules on oxides, half of them on TiO₂. r²SCAN missed 14 measured shifts between two lines of one element in one sample by 0.30 eV on average, or 11% of their mean size (HSE06 by 0.31 eV and PBEsol by 0.29 eV), and by 1.1 at most, and had the right sign in 14 of the 14 of 0.2 eV or more. It missed 4 distances between lines of unlike elements by 0.34 eV on average, or 0.16% (HSE06 by 0.26 eV and PBEsol by 0.53 eV), and by 0.5 at most. That met our own marks. It had no case like this one, with such a species on this sort of substrate, so these values' errors may be larger. A transition metal's own line in a compound is less sure: r²SCAN missed 6 measured shifts of Ti, Cr, Fe and Co between gases by 0.45 eV on average, or 18% (HSE06 by 0.30 eV). The scale of W and Al is set in a metallic crystal, and carries over to other materials less well. On such scales r²SCAN's binding energies of gases were off from measurements by -0.1 to +0.1 eV for Sn, -1.2 to -0.3 eV for Ti, -1.1 to -0.3 eV for Cr, +0.3 to +0.4 eV for Fe and +0.2 to +0.9 eV for Co (at most 0.3%), and no other element was tested. A distance between such a line and another element's has that error too, and shifts between like compounds should be surer. On the molecules by which we chose the PAW files, r²SCAN's shifts differed on average from those of all-electron PySCF, whose whole core relaxes, by 0.07 eV for W (1%; 4 molecules; 0.03 eV in the final-state part alone), 0.09 eV for Cl (3%; 7 molecules; 0.03 eV in the final-state part alone), 0.03 eV for O (2%; 8 molecules; 0.05 eV in the final-state part alone) and 0.15 eV for Al (6%; 6 molecules; 0.09 eV in the final-state part alone). In tests on a few insulators and semiconductors, a line moved by 0.03 eV on average and 0.16 at most with the holes twice as far apart, at the same coverage (21 holes, in PBEsol); by 0.03 eV on average and 0.10 at most with a thicker slab (9 holes, in PBEsol); by 0.01 eV on average and 0.08 at most with a finer k-mesh (15 holes, in PBEsol); by 0.03 eV on average and 0.13 at most with a cutoff of 600 eV and exact projectors (9 holes, in r²SCAN). Between our thin slabs of one compound, the distance of the substrate's own lines from each other varies by up to about 0.4 eV (0.7 in SrTiO₃). No shift of a surface species from a free molecule was checked against measurements, and such a one also has the error of the face's vacuum level. The lines are for this coverage, and include the field of the species in the other cells. In three PBEsol tests outside metals, a quarter of the coverage moved a line by 0.14 to 0.37 eV, or 14 to 27% of the species' change to the vacuum level. A line also depends on its structure: bonds 0.02 Å shorter moved one molecule's Hf 4f by 0.22 eV.", "substrate": {"about": "Its own lines are of a hole on one atom near the clean slab's middle, which is only 3 Å under its outermost atoms, moved by their initial-state shifts to the mean of that element's atoms there.", "binding_energy_eV": {"Al 2p3/2": {"r²SCAN": 78.69, "HSE06": 78.57, "PBEsol": 78.47}, "O 1s": {"r²SCAN": 535.34, "HSE06": 535.24, "PBEsol": 535.46}}, "electronic_permittivity_in_the_slab's_middle_in_r²SCAN": 3.2, "change_of_the_vacuum_level_from_the_clean_face's_in_r²SCAN_eV": 0.6}, "lines": [{"line": "W 4f7/2", "atom": "W1", "which_is": "W in Cl5W, bonded to 5 Cl, and to O of the surface", "atoms_like_it_with_itself": 1, "bond_lengths_ang": {"Cl": [2.23, 2.27, 2.27, 2.53, 2.87], "surface O": [1.67]}, "height_over_the_clean_face's_outermost_heavy_atom_ang": 3.8, "binding_energy_eV": {"r²SCAN": null, "HSE06": null, "PBEsol": null}}, {"line": "Cl 2p3/2", "atom": "Cl2", "which_is": "Cl in Cl5W, bonded to W, and to Al of the surface", "atoms_like_it_with_itself": 1, "bond_lengths_ang": {"W": [2.87], "surface Al": [2.23]}, "height_over_the_clean_face's_outermost_heavy_atom_ang": 2.6, "binding_energy_eV": {"r²SCAN": 203.85, "HSE06": 203.86, "PBEsol": 203.85}, "shifts": [{"from": "free WCl6's Cl bonded to W", "eV": {"r²SCAN": -1.84, "HSE06": -1.88, "PBEsol": -1.84}, "initial-state_part_in_r²SCAN_eV": -1.71, "final-state_part_in_r²SCAN_eV": -0.13}], "in_r²SCAN": {"bader_charge_without_and_with_the_hole_e": [-0.78, -0.01], "species'_gain_of_bader_electrons_with_the_hole": 0.2, "correction_for_the_hole's_images_already_included_eV": 2.55}}, {"line": "Cl 2p3/2", "atom": "Cl3", "which_is": "Cl in Cl5W, bonded to W, and to Al of the surface", "atoms_like_it_with_itself": 1, "bond_lengths_ang": {"W": [2.53], "surface Al": [2.29]}, "height_over_the_clean_face's_outermost_heavy_atom_ang": 2.6, "binding_energy_eV": {"r²SCAN": 204.81, "HSE06": 204.84, "PBEsol": 204.78}, "shifts": [{"from": "free WCl6's Cl bonded to W", "eV": {"r²SCAN": -0.89, "HSE06": -0.89, "PBEsol": -0.91}, "initial-state_part_in_r²SCAN_eV": -0.54, "final-state_part_in_r²SCAN_eV": -0.35}], "in_r²SCAN": {"bader_charge_without_and_with_the_hole_e": [-0.68, 0.01], "species'_gain_of_bader_electrons_with_the_hole": 0.16, "correction_for_the_hole's_images_already_included_eV": 2.57}}, {"line": "Cl 2p3/2", "atom": "Cl4", "which_is": "Cl, bonded to Al of the surface", "atoms_like_it_with_itself": 1, "bond_lengths_ang": {"surface Al": [2.11]}, "height_over_the_clean_face's_outermost_heavy_atom_ang": 2.9, "binding_energy_eV": {"r²SCAN": 203.9, "HSE06": 203.87, "PBEsol": 203.93}, "shifts": [{"from": "free WCl6's Cl bonded to W", "eV": {"r²SCAN": -1.8, "HSE06": -1.86, "PBEsol": -1.76}, "initial-state_part_in_r²SCAN_eV": -1.9, "final-state_part_in_r²SCAN_eV": 0.1}], "in_r²SCAN": {"bader_charge_without_and_with_the_hole_e": [-0.8, 0.02], "species'_gain_of_bader_electrons_with_the_hole": 0.16, "correction_for_the_hole's_images_already_included_eV": 2.56}}, {"line": "Cl 2p3/2", "atom": "Cl5", "which_is": "Cl in Cl5W, bonded to W", "atoms_like_it_with_itself": 3, "bond_lengths_ang": {"W": [2.27]}, "height_over_the_clean_face's_outermost_heavy_atom_ang": 1.9, "doubt": "Its energy was slow to settle, probably as electrons drifted into a level that the hole pulls down. So every functional's value may include some or all of that transfer, and a measured line may be split, or lie higher. ", "binding_energy_eV": {"r²SCAN": 204.61, "HSE06": 204.66, "PBEsol": 204.6}, "shifts": [{"from": "free WCl6's Cl bonded to W", "eV": {"r²SCAN": -1.08, "HSE06": -1.07, "PBEsol": -1.09}, "initial-state_part_in_r²SCAN_eV": -0.31, "final-state_part_in_r²SCAN_eV": -0.77}], "in_r²SCAN": {"bader_charge_without_and_with_the_hole_e": [-0.46, 0.08], "species'_gain_of_bader_electrons_with_the_hole": 0.18, "range_of_the_like_atoms'_initial-state_shifts_from_this_one_eV": [-0.13, 0.17], "correction_for_the_hole's_images_already_included_eV": 2.58}}, {"line": "O 1s", "atom": "O6", "which_is": "surface O bonded to W of the species", "atoms_like_it_with_itself": 1, "bond_lengths_ang": {"species W": [1.67]}, "height_over_the_clean_face's_outermost_heavy_atom_ang": 4.6, "rerun": "So r²SCAN and HSE06 were run again from r²SCAN's own ground state, which stops sooner, with less of that transfer, and those are the values here. Where a transfer is real, the first value may be the better one. PBEsol's correction for the images takes the new dipole too. At first r²SCAN gave 536.93 eV.", "doubt": "Its energy was slow to settle, probably as electrons drifted into a level that the hole pulls down. So every functional's value may include some or all of that transfer, and a measured line may be split, or lie higher. ", "binding_energy_eV": {"r²SCAN": 537.09, "HSE06": 537.25, "PBEsol": 537.03}, "shifts": [{"from": "the substrate's own line", "eV": {"r²SCAN": 1.75, "HSE06": 2.02, "PBEsol": 1.56}, "initial-state_part_in_r²SCAN_eV": 2.97, "final-state_part_in_r²SCAN_eV": -1.22}], "in_r²SCAN": {"bader_charge_without_and_with_the_hole_e": [-0.7, -0.47], "correction_for_the_hole's_images_already_included_eV": 2.63}}, {"line": "Al 2p3/2", "atom": "Al7", "which_is": "surface Al bonded to 3 O, and to Cl of the species", "atoms_like_it_with_itself": 3, "bond_lengths_ang": {"O": [1.72, 1.72, 1.73], "species Cl": [2.29]}, "height_over_the_clean_face's_outermost_heavy_atom_ang": 0.3, "binding_energy_eV": {"r²SCAN": 78.6, "HSE06": 78.56, "PBEsol": 78.45}, "shifts": [{"from": "the substrate's own line", "eV": {"r²SCAN": -0.09, "HSE06": -0.02, "PBEsol": -0.03}, "initial-state_part_in_r²SCAN_eV": -0.26, "final-state_part_in_r²SCAN_eV": 0.17}], "in_r²SCAN": {"bader_charge_without_and_with_the_hole_e": [2.47, 2.89], "range_of_the_like_atoms'_initial-state_shifts_from_this_one_eV": [-0.3, 0.33], "correction_for_the_hole's_images_already_included_eV": 2.37}}, {"line": "Al 2p3/2", "atom": "Al8", "which_is": "surface Al bonded to 5 O", "atoms_like_it_with_itself": 2, "bond_lengths_ang": {"O": [1.78, 1.84, 1.86, 1.86, 1.89]}, "height_over_the_clean_face's_outermost_heavy_atom_ang": -1.5, "binding_energy_eV": {"r²SCAN": 78.67, "HSE06": 78.59, "PBEsol": 78.49}, "shifts": [{"from": "the substrate's own line", "eV": {"r²SCAN": -0.02, "HSE06": 0.02, "PBEsol": 0.01}, "initial-state_part_in_r²SCAN_eV": -0.11, "final-state_part_in_r²SCAN_eV": 0.09}], "in_r²SCAN": {"bader_charge_without_and_with_the_hole_e": [2.5, 2.95], "range_of_the_like_atoms'_initial-state_shifts_from_this_one_eV": [0.0, 0.17], "correction_for_the_hole's_images_already_included_eV": 2.26}}, {"line": "O 1s", "atom": "O9", "which_is": "surface O bonded to 4 Al", "atoms_like_it_with_itself": 1, "bond_lengths_ang": {"Al": [1.73, 1.88, 1.89, 2.07]}, "height_over_the_clean_face's_outermost_heavy_atom_ang": 0.0, "binding_energy_eV": {"r²SCAN": 536.63, "HSE06": 536.54, "PBEsol": 536.69}, "shifts": [{"from": "the substrate's own line", "eV": {"r²SCAN": 1.29, "HSE06": 1.31, "PBEsol": 1.22}, "initial-state_part_in_r²SCAN_eV": 0.99, "final-state_part_in_r²SCAN_eV": 0.3}], "in_r²SCAN": {"bader_charge_without_and_with_the_hole_e": [-1.69, -0.97], "correction_for_the_hole's_images_already_included_eV": 2.31}}], "agreement_of_the_functionals": {"shifts_whose_sign_they_agree_on": 6, "shifts_whose_sign_they_disagree_on": 0, "other_shifts_within_0.1_eV_of_zero_in_one_or_more": 2, "their_mean_span": "0.11 eV, or 10% of the shifts' mean size"}, "clean_face's_top_atoms'_binding_energies_in_r²SCAN_eV": ["Al bonded to 3 O, 0.0 Å deep: 79.04", "O bonded to 3 Al, 0.1 Å deep: 535.48", "Al bonded to 6 O, 1.0 Å deep: 78.19", "Al bonded to 6 O, 1.3 Å deep: 78.65"], "structure": {"about": "In Å, with z along the outward normal. The atoms with lines are numbered, and the rest of the species and the slab's nearest atoms follow.", "cell_ang": [[12.576, 0.0, 0.0], [-6.288, 10.891, 0.0], [0.0, 0.0, 22.0]], "atoms": ["W1 0.00 0.00 0.00", "Cl2 2.57 0.35 -1.23", "Cl3 -0.85 2.03 -1.25", "Cl4 -0.12 -4.36 -0.95", "Cl5 -0.54 -1.10 -1.91", "O6 -1.46 -0.16 0.81", "Al7 -1.32 1.81 -3.48", "Al8 0.57 -0.17 -5.33", "O9 0.10 -5.79 -3.86", "Cl 1.08 -1.73 0.91", "Cl 0.94 1.61 1.29", "O 0.15 1.16 -4.09", "O -1.63 3.43 -3.97", "O -2.59 0.74 -3.96", "Al 0.42 -7.49 -3.84", "O 1.65 0.94 -6.21", "O 1.74 -0.77 -4.04", "O 0.82 -1.83 -6.12", "Al -0.20 -4.13 -3.05", "O -1.13 0.14 -6.10", "Al -1.43 -5.46 -4.91", "Al 1.37 -4.88 -5.21", "Al 3.02 0.25 -3.41", "O 1.07 -3.47 -3.99", "O -1.69 -3.97 -3.91", "O 2.71 -5.47 -3.98", "O -0.25 -4.50 -6.13", "Al 1.32 2.34 -4.83", "Al 2.16 -2.31 -4.79", "O -2.51 -6.56 -3.97", "O -1.06 -6.90 -6.07", "O 1.70 -6.52 -6.08", "O -0.87 -8.57 -3.94", "O 2.00 -8.09 -3.94", "Al -2.38 -0.72 -4.93"]}, "run_times": ["the ground state of a slab in VASP, in PBEsol and then r²SCAN and then HSE06, with its answer to a field (147 atoms): 2,728 s on 16 vCPUs (AMD EPYC).", "a core hole of a slab in VASP, in PBEsol and then r²SCAN and then HSE06, 9 runs (147 atoms): 1,230 to 2,363 s each on 16 vCPUs (AMD EPYC, Intel Xeon).", "a core hole of a slab in VASP, in r²SCAN and then HSE06 (147 atoms): 2,664 s on 16 vCPUs (AMD EPYC)."]}